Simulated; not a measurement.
{"title": "NH₃(g) + CH₃* → NH₂* + CH₄(g), at a surface Ga atom on otherwise H-covered GaN(0001), with one Al atom in the nearest like top site that isn't bonded to the site", "sort": "exchange with a surface group", "process": "epitaxy on GaN from the vapour, or its doping, pretreatment or contamination", "equation": "NH₃(g) + CH₃* → NH₂* + CH₄(g)", "surface": "H-covered GaN(0001), with one Al atom in the nearest like top site that isn't bonded to the site: the face that ends in Ga. Three top atoms in four bear H, except at the reacting site. The site is two neighbouring top atoms (Ga and Ga), of which the first bears CH₃ and the second H. The step takes place at the first of those two atoms. In the equation, * marks a group on the surface.", "molecules": ["ammonia"], "series": [{"series": "exchange with a surface group, as a guest atom changes (reaction: NH₃(g) + CH₃* → NH₂* + CH₄(g); crystal: GaN; face: (0001); cover of the other sites: H; other atom's group: H; at a surface Ga atom, with one top atom in four uncovered)", "what_changes": "a guest atom", "here": "with one Al atom in the nearest like top site that isn't bonded to the site"}], "method": {"slab": "The slab has 8 atomic layers, and was built at the bulk's r²SCAN+rVV10 lattice constants. Its lowest two layers are held, as is the underside's ending of H on three dangling bonds in four and BF₃ on the fourth. The top's reconstruction and cover were chosen, and weren't tested against others. For this record DFT relaxed all but the 45 held atoms of the slab's 129 (AlGa₄₇B₃CH₂₀N₄₈F₉), in a periodic cell of 11.01 by 11.01 Å at 120° (1.05 nm²) that is 27.5 Å high.", "dft": "Plane-wave PAW DFT in our DFT code, with a cutoff of 570 eV (around which the plane waves fade out), a 2×2 mesh of k-points shifted from Γ by 0.5 and 0.5 of a step, Gaussian smearing of 0.02 eV and a dipole correction. Each gas is one molecule in a box, at the same cutoff. Structures were converged on r²SCAN+rVV10's own forces, to 0.03 eV/Å unless a doubt says otherwise, by our optimiser, in which a learned potential only chooses the next point. Each energy is then a single point with a search for lower electronic states, magnetic ones included. The values in HSE06-D3(BJ), rev-vdW-DF2, RPBE and ωB97M-V are such single points on r²SCAN+rVV10's structures, and not those methods' own minima or saddles. RPBE has no dispersion term, so can put a state that dispersion binds, as it does a large adsorbed molecule, far too high.", "search": "Paths were searched with the potential PET-MAD (PET-MAD-S 1.6, learned from r²SCAN without spin), with D3(BJ) added. From 1 choice of reacting atoms it relaxed 95 poses with the bonds half made, tried to climb from 1 of them to saddles, and drove the bonds from 10 other starts, and found 11 paths, repeats included. One of the lowest paths was then tried in DFT. Each saddle has a negative curvature in DFT, and was followed down on both sides. A lower path, or another reaction altogether, may exist. Any barrier between the gas and the path's start wasn't searched for in DFT.", "zero_point_terms": "They are harmonic, from the vibrations of 12 atoms at and around the reacting bonds, with all the others held. Each is for r²SCAN+rVV10's own states, and needn't suit a method whose value is between others.", "warnings": "The optimiser's points go through the program's interface for dynamics, which can warn of a trajectory's energy whenever the search jumps to an unrelated structure. A real change of electronic state at a given structure shows against its single point, and is then listed as a doubt."}, "known_errors": ["This sort of step hasn't been checked against measurements. Where 17 of our saddles' energies from the gas were set against experiments, mostly for small molecules on silicon and metals, r²SCAN+rVV10 was off by 0.38 eV on average (70% of their mean size), and too low in 16. On the same structures the error was 0.30 eV (55%) in rev-vdW-DF2, 0.28 eV (51%) in RPBE.", "In 94 random steps of this kind, a second search with two to four times the tries found a path more than 0.1 eV lower, or one with no barrier, in 6, where barriers averaged 1.0 eV. Six slower ones hadn't ended, and neither search can find a mechanism that wasn't among its routes.", "On our structures, mostly of non-metals, VASP's single points repeated 133 of r²SCAN+rVV10's barriers to 0.008 eV on average (1% of their mean size), and 159 reaction energies to 0.012 eV (1%). A finer k-mesh moved such values by under 0.01 eV on average (under 1%), and by 0.17 eV at most.", "Energies are electronic ones, extrapolated to no smearing, with no zero-point, thermal or entropy terms and no spin–orbit coupling. They hold for this slab and coverage, and the slab's size wasn't varied for this case."], "doubts": ["Some of these results are doubtful; see the notes after them."], "reacting_bonds": {"site_and_mechanism": "the molecule's H atom bonds to the surface group's C atom, and the rest of the molecule stays on the surface", "bonds_to_form": ["H131–C126"], "bonds_to_break": ["N130–H131", "Ga6–C126"], "pairs_that_the_search_drew_together": ["N130–Ga6"]}, "outcome": "One saddle was found on the path.", "values": [{"quantity": "barrier", "definition": "The energy of the saddle less that of the path's start.", "eV": {"r²SCAN+rVV10": 1.53, "HSE06-D3(BJ)": 1.6, "rev-vdW-DF2": 1.47, "RPBE": 1.51, "ωB97M-V": 1.71}, "agreement": "The slab's 4 methods with dispersion span 0.24 eV, or 16% of r²SCAN+rVV10's value.", "zero_point_term_to_add_eV": {"r²SCAN+rVV10": -0.17}}, {"quantity": "saddle's energy from the gas", "definition": "The energy of the saddle less that of the reactants apart. It's negative where the saddle lies below the gas's level.", "eV": {"r²SCAN+rVV10": -0.5, "HSE06-D3(BJ)": -0.41, "rev-vdW-DF2": -0.32, "RPBE": 0.31, "ωB97M-V": -0.32}, "agreement": "The slab's 4 methods with dispersion agree on the sign, and span 0.18 eV, or 36% of r²SCAN+rVV10's value. RPBE, without dispersion, has the opposite sign to r²SCAN+rVV10.", "zero_point_term_to_add_eV": {"r²SCAN+rVV10": -0.02}}, {"quantity": "reverse barrier", "definition": "The energy of the saddle less that of the path's end.", "eV": {"r²SCAN+rVV10": 0.2, "HSE06-D3(BJ)": 0.22, "rev-vdW-DF2": 0.22, "RPBE": 0.34, "ωB97M-V": 0.36}, "agreement": "The slab's 4 methods with dispersion span 0.16 eV, or 80% of r²SCAN+rVV10's value.", "zero_point_term_to_add_eV": {"r²SCAN+rVV10": -0.07}}, {"quantity": "adsorption energy", "definition": "The energy of the path's start less that of the reactants apart. It's negative where the gas binds, before it reacts. Only places near the reacting sites were searched.", "eV": {"r²SCAN+rVV10": -2.03, "HSE06-D3(BJ)": -2.01, "rev-vdW-DF2": -1.79, "RPBE": -1.19, "ωB97M-V": -2.03}, "agreement": "The slab's 4 methods with dispersion agree on the sign, and span 0.24 eV, or 12% of r²SCAN+rVV10's value. RPBE, without dispersion, has the same sign as r²SCAN+rVV10.", "zero_point_term_to_add_eV": {"r²SCAN+rVV10": 0.15}}, {"quantity": "reaction energy", "definition": "The energy of the products apart less that of the reactants apart. It's negative where the step releases energy. The surface after was relaxed from this path's end, and may not be in its lowest form.", "eV": {"r²SCAN+rVV10": -0.84, "HSE06-D3(BJ)": -0.77, "rev-vdW-DF2": -0.78, "RPBE": -0.69, "ωB97M-V": -0.77}, "agreement": "The slab's 4 methods with dispersion agree on the sign, and span 0.07 eV, or 8% of r²SCAN+rVV10's value. RPBE, without dispersion, has the same sign as r²SCAN+rVV10.", "zero_point_term_to_add_eV": {"r²SCAN+rVV10": 0.05}}, {"quantity": "reaction energy before anything leaves", "definition": "The energy of the path's end less that of the reactants apart.", "eV": {"r²SCAN+rVV10": -0.7, "HSE06-D3(BJ)": -0.63, "rev-vdW-DF2": -0.54, "RPBE": -0.03, "ωB97M-V": -0.68}, "agreement": "The slab's 4 methods with dispersion agree on the sign, and span 0.16 eV, or 23% of r²SCAN+rVV10's value.", "zero_point_term_to_add_eV": {"r²SCAN+rVV10": 0.05}}, {"quantity": "desorption energy of what leaves", "definition": "The energy of the products apart less that of the path's end. It includes the surface's relaxation afterwards, and no barrier to it was searched for.", "eV": {"r²SCAN+rVV10": -0.14, "HSE06-D3(BJ)": -0.13, "rev-vdW-DF2": -0.24, "RPBE": -0.66, "ωB97M-V": -0.09}, "agreement": "The slab's 4 methods with dispersion agree on the sign, and span 0.15 eV, or 107% of r²SCAN+rVV10's value. RPBE, without dispersion, has the same sign as r²SCAN+rVV10.", "zero_point_term_to_add_eV": {"r²SCAN+rVV10": 0.0}}], "rate_constants": {"about": "log₁₀ of rates in s⁻¹ over one saddle at one site, by harmonic transition-state theory. Each takes its method's energies, and r²SCAN+rVV10's quantum vibrations of the atoms that the zero-point terms cover, with those under 50 cm⁻¹ raised to that. The spread is that of the methods with dispersion. It isn't the whole error, since tunnelling, other paths, anharmonic motion and the other atoms' entropy are left out. None is given where a barrier is too low for the theory, or from a molecule that the method binds by under 3kT. They haven't been checked against measurements, and aren't rates of growth or etching.", "tables": [{"of": "From the gas over the saddle. It's for a free site and an ideal gas at 1 Torr, and holds while adsorbed molecules mostly desorb again. None is given where they would mostly fill the site.", "rates": [{"celsius": 700, "log10_per_second": {"r²SCAN+rVV10": 4.4, "HSE06-D3(BJ)": 3.9, "rev-vdW-DF2": 3.5, "RPBE": 0.2, "ωB97M-V": 3.5}, "spread_in_decades": 0.9}, {"celsius": 900, "log10_per_second": {"r²SCAN+rVV10": 4.0, "HSE06-D3(BJ)": 3.6, "rev-vdW-DF2": 3.3, "RPBE": 0.6, "ωB97M-V": 3.3}, "spread_in_decades": 0.7}, {"celsius": 1100, "log10_per_second": {"r²SCAN+rVV10": 3.8, "HSE06-D3(BJ)": 3.5, "rev-vdW-DF2": 3.1, "RPBE": 0.8, "ωB97M-V": 3.2}, "spread_in_decades": 0.7}]}, {"of": "From the path's start over the saddle. The molecule can desorb instead, so this doesn't rank gases by how readily they react.", "rates": [{"celsius": 700, "log10_per_second": {"r²SCAN+rVV10": 5.7, "HSE06-D3(BJ)": 5.4, "rev-vdW-DF2": 6.0, "RPBE": 5.9, "ωB97M-V": 4.8}, "spread_in_decades": 1.2}, {"celsius": 900, "log10_per_second": {"r²SCAN+rVV10": 7.0, "HSE06-D3(BJ)": 6.7, "rev-vdW-DF2": 7.2, "RPBE": 7.1, "ωB97M-V": 6.2}, "spread_in_decades": 1.0}, {"celsius": 1100, "log10_per_second": {"r²SCAN+rVV10": 7.9, "HSE06-D3(BJ)": 7.6, "rev-vdW-DF2": 8.1, "RPBE": 8.0, "ωB97M-V": 7.2}, "spread_in_decades": 0.9}]}]}, "states": {"about": "All of these are r²SCAN+rVV10's, unless a key names another method. An atom's number is its place in the cell, and a bonded neighbour is any atom within about 1.3 times the sum of the covalent radii, which at a saddle can be a mere contact. Energies count from the surface before the step, with any arriving gas far away. An imaginary wavenumber is from DFT's curvature along a direction that the optimiser's model gave, so its size is a lower limit. Stiff vibrations are the harmonic ones above 1300 cm⁻¹, of the atoms around the reacting bonds alone. A slab's gap and edges are those of the whole thin slab at its k-points, surface states and underside included, so they aren't the material's own. Those points omit Γ, so they can overstate even the slab's gap, and serve only to compare states. Where a molecule has no bound empty level, its LUMO is a state of its box. The dipole is the whole cell's, and is positive where its positive end is on top.", "in_order": [{"state": "the surface before the step", "is": "a minimum", "lengths_Å": {"Ga6–C126": 1.96}, "stiff_vibrations_per_cm": [1441, 1448, 3038, 3105, 3135], "bonded_neighbours_Å": {"Ga6": "C126 1.96, N17 1.97, N20 2.00, N16 2.01", "C126": "H129 1.09, H128 1.09, H127 1.09, Ga6 1.96"}, "bader_charges_e": {"Ga6": 1.54, "C126": -0.42}, "gap_eV": {"r²SCAN+rVV10": 3.26, "HSE06-D3(BJ)": 4.16}, "band_edges_from_the_vacuum_eV": {"r²SCAN+rVV10": {"highest_filled": -7.14, "lowest_empty": -3.88}, "HSE06-D3(BJ)": {"highest_filled": -7.68, "lowest_empty": -3.52}}, "dipole_e_Å": 0.65}, {"state": "the arriving gas", "is": "a molecule of NH₃", "lengths_Å": {"N130–H131": 1.01}, "stiff_vibrations_per_cm": [1670, 1670, 3475, 3593, 3595], "bonded_neighbours_Å": {"N130": "H133 1.01, H131 1.01, H132 1.01", "H131": "N130 1.01"}, "bader_charges_e": {"N130": -1.05, "H131": 0.35}, "homo_lumo_gap_eV": {"r²SCAN+rVV10": 6.24, "HSE06-D3(BJ)": 6.76}}, {"state": "the path's start", "is": "a minimum", "energy_eV": -2.03, "lengths_Å": {"H131–C126": 2.94, "N130–H131": 1.02, "Ga6–C126": 1.97, "N130–Ga6": 3.67}, "bonded_neighbours_Å": {"Ga6": "C126 1.97, N17 1.97, N20 1.99, N16 1.99", "C126": "H129 1.09, H128 1.09, H127 1.09, Ga6 1.97", "N130": "H133 1.02, H132 1.02, H131 1.02, Ga1 2.04", "H131": "N130 1.02"}, "bader_charges_e": {"Ga6": 1.55, "C126": -0.42, "N130": -1.18, "H131": 0.44, "sum over the atoms from the gas": 0.13}, "gap_eV": {"r²SCAN+rVV10": 3.32, "HSE06-D3(BJ)": 4.22}, "dipole_e_Å": 1.11, "other_bonds_since_the_reactants": "Ga1–N130 formed"}, {"state": "the saddle", "is": "a saddle", "energy_eV": -0.5, "lengths_Å": {"H131–C126": 1.26, "N130–H131": 1.56, "Ga6–C126": 2.24, "N130–Ga6": 3.29}, "angles_deg": {"N130–H131–C126": 160, "Ga6–C126–H131": 70}, "imaginary_wavenumber_per_cm": 793, "bonded_neighbours_Å": {"Ga6": "N16 1.92, N17 1.92, N20 1.95, C126 2.24", "C126": "H129 1.09, H128 1.09, H127 1.10, H131 1.26, Ga6 2.24", "N130": "H133 1.01, H132 1.02, Ga1 1.90", "H131": "C126 1.26"}, "bader_charges_e": {"Ga6": 1.64, "C126": -0.42, "N130": -1.26, "H131": 0.33}, "gap_eV": {"r²SCAN+rVV10": 3.3, "HSE06-D3(BJ)": 4.2}, "dipole_e_Å": 1.0, "other_bonds_since_the_reactants": "Ga1–N130 formed"}, {"state": "the path's end", "is": "a minimum", "energy_eV": -0.7, "lengths_Å": {"H131–C126": 1.11, "N130–H131": 2.27, "Ga6–C126": 2.71, "N130–Ga6": 3.57}, "bonded_neighbours_Å": {"Ga6": "N16 1.89, N17 1.89, N20 1.91", "C126": "H129 1.09, H128 1.09, H127 1.09, H131 1.11", "N130": "H133 1.01, H132 1.01, Ga1 1.86", "H131": "C126 1.11"}, "bader_charges_e": {"Ga6": 1.64, "C126": -0.07, "N130": -1.29, "H131": 0.03}, "gap_eV": {"r²SCAN+rVV10": 2.69, "HSE06-D3(BJ)": 3.69}, "dipole_e_Å": 0.87, "other_bonds_since_the_reactants": "Ga1–N130 formed"}, {"state": "the surface after the step", "is": "a minimum", "lengths_Å": {"N130–Ga6": 2.07}, "stiff_vibrations_per_cm": [1537, 3401, 3519], "bonded_neighbours_Å": {"Ga6": "N17 1.93, N16 1.93, N20 1.99, N130 2.07", "N130": "H133 1.02, H132 1.02, Ga6 2.07, Ga1 2.08"}, "bader_charges_e": {"Ga6": 1.66, "N130": -1.31}, "gap_eV": {"r²SCAN+rVV10": 3.26, "HSE06-D3(BJ)": 4.16}, "band_edges_from_the_vacuum_eV": {"r²SCAN+rVV10": {"highest_filled": -6.72, "lowest_empty": -3.45}, "HSE06-D3(BJ)": {"highest_filled": -7.24, "lowest_empty": -3.08}}, "dipole_e_Å": 0.9, "other_bonds_since_the_reactants": "Ga1–N130 formed"}, {"state": "the leaving gas", "is": "a molecule of CH₄", "lengths_Å": {"H131–C126": 1.09}, "bonded_neighbours_Å": {"C126": "H131 1.09, H129 1.09, H127 1.09, H128 1.09", "H131": "C126 1.09"}, "bader_charges_e": {"C126": 0.02, "H131": -0.01}, "homo_lumo_gap_eV": {"r²SCAN+rVV10": 9.73, "HSE06-D3(BJ)": 10.18}}]}, "structures": {"about": "Positions in Å of the reacting groups and the atoms that hold them, with the vacuum along +z. The slab is periodic in its plane, so two bonded atoms may be printed a cell apart. The minima and saddles are r²SCAN+rVV10's.", "the path's start": "Ga1 3.68 0.00 16.29; Ga6 3.66 3.17 16.52; N16 4.62 1.60 15.77; N17 1.84 3.18 15.77; N20 4.60 4.75 15.76; C126 3.66 3.30 18.49; H127 3.57 4.35 18.79; H128 2.82 2.78 18.94; H129 4.60 2.93 18.92; N130 3.72 -0.02 18.33; H131 4.54 0.50 18.65; H132 3.80 -0.98 18.66; H133 2.88 0.39 18.73", "the saddle": "Ga1 3.67 0.00 16.40; Ga6 3.67 3.12 16.35; N16 4.65 1.59 15.74; N17 1.83 3.17 15.78; N20 4.59 4.74 15.78; C126 3.62 3.20 18.59; H127 3.61 4.23 18.20; H128 2.71 3.15 19.20; H129 4.52 3.15 19.19; N130 3.62 0.44 18.25; H131 3.60 2.00 18.20; H132 4.47 0.19 18.75; H133 2.83 0.06 18.76", "the path's end": "Ga1 3.66 -0.01 16.47; Ga6 3.67 3.14 16.18; N16 4.64 1.58 15.76; N17 1.83 3.17 15.78; N20 4.60 4.76 15.77; C126 3.63 3.51 18.87; H127 3.55 4.42 18.28; H128 2.78 3.49 19.55; H129 4.58 3.51 19.39; N130 3.59 0.27 18.30; H131 3.57 2.54 18.32; H132 4.47 0.13 18.79; H133 2.88 -0.28 18.78"}, "notes_on_the_results": {"doubts": ["The products apart lie below the path's end, so the surface or the molecule has rearranged, and the desorption energy is no plain binding energy."]}, "run_times": ["relaxations with the learned potential PET-MAD and D3(BJ) (129 atoms): 45 s on 8 vCPUs (AMD EPYC).", "search for the step's paths with the learned potential PET-MAD and D3(BJ) (133 atoms): 508 s on 16 vCPUs (AMD EPYC).", "r²SCAN+rVV10 relaxation in our DFT code, with the learned potential PET-MAD choosing the steps, 3 runs (128 to 133 atoms): 102 to 271 s each on 16 vCPUs (AMD EPYC, Intel Xeon).", "r²SCAN+rVV10 single point in our DFT code, with a search for lower electronic states, 6 runs (128 to 133 atoms): 199 to 266 s each on 16 vCPUs (AMD EPYC).", "r²SCAN+rVV10 relaxation of a molecule in our DFT code, with the learned potential PET-MAD choosing the steps, 2 runs (4 to 5 atoms): 20 to 22 s each on 8 vCPUs (AMD EPYC, Intel Xeon).", "r²SCAN+rVV10 single point of a molecule in our DFT code, with a search for lower electronic states, 2 runs (4 to 5 atoms): 16 to 26 s each on 8 vCPUs (AMD EPYC).", "r²SCAN+rVV10 search for saddles and their ends in our DFT code, with the learned potential PET-MAD choosing the steps (133 atoms): 843 s on 16 vCPUs (AMD EPYC).", "rev-vdW-DF2 single point of a molecule in our DFT code, with a search for lower electronic states, 2 runs (4 to 5 atoms): 11 to 28 s each on 8 vCPUs (AMD EPYC).", "RPBE single point of a molecule in our DFT code, with a search for lower electronic states, 2 runs (4 to 5 atoms): 7 to 12 s each on 8 vCPUs (AMD EPYC).", "HSE06-D3(BJ) single point of a molecule in our DFT code, with a search for lower electronic states, 2 runs (4 to 5 atoms): 12 to 21 s each on 8 vCPUs (AMD EPYC).", "ωB97M-V single point of a molecule in our DFT code, with a search for lower electronic states, 2 runs (4 to 5 atoms): 30 to 66 s each on 8 vCPUs (AMD EPYC).", "rev-vdW-DF2 single point in our DFT code, with a search for lower electronic states (129 atoms): 124 s on 16 vCPUs (AMD EPYC).", "RPBE single point in our DFT code, with a search for lower electronic states (129 atoms): 156 s on 16 vCPUs (AMD EPYC).", "HSE06-D3(BJ) single point in our DFT code, with a search for lower electronic states (129 atoms): 31 s on one H200.", "ωB97M-V single point in our DFT code, with a search for lower electronic states (129 atoms): 65 s on one H200.", "rev-vdW-DF2 single points on 4 structures in our DFT code, with a search for lower electronic states (133 atoms): 583 s on 16 vCPUs (AMD EPYC).", "RPBE single points on 4 structures in our DFT code, with a search for lower electronic states (133 atoms): 366 s on 16 vCPUs (AMD EPYC).", "HSE06-D3(BJ) single points on 4 structures in our DFT code, with a search for lower electronic states (133 atoms): 107 s on one H200.", "ωB97M-V single points on 4 structures in our DFT code, with a search for lower electronic states (133 atoms): 255 s on one H200.", "r²SCAN+rVV10 force constants by finite differences in our DFT code, 5 runs (128 to 133 atoms): 858 to 1,929 s each on 16 vCPUs (AMD EPYC).", "r²SCAN+rVV10 force constants by finite differences in our DFT code, 2 runs (4 to 5 atoms): 49 to 92 s each on 8 vCPUs (AMD EPYC)."]}